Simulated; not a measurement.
{"formula": "MnO(OH)", "space_group": "Pnma", "property": "altermagnetism and spin splitting", "method": {"name": "r²SCAN+U (U = 1.7 eV on Mn)", "program": "dft", "known_error": "Its classing of a given order agreed with a second analysis for all 137 antiferromagnets in our tests, so it is as sure as the calculated order and structure."}, "notes": ["These values belong to the calculated collinear order, which may well not be the real one, and another order would have others.", "The remaining notes are on the crystal's structure and ground state.", "In our tests on oxides, the gap in r²SCAN with a U missed measured ones by 0.5 eV on average, and was about as often too wide as too narrow.", "r²SCAN+U can choose the wrong magnetic order, or give one to a crystal that really has none."], "caution": "The crystal's structure or ground state is in some doubt; see the notes after the results.", "structure": {"cell": {"a": 10.763, "b": 2.882, "c": 4.565}, "sites": [["Mn", "4c", 0.1408, 0.25, 0.0531], ["O", "4c", 0.3132, 0.25, 0.8022], ["O", "4c", 0.4284, 0.25, 0.3075], ["H", "4c", 0.3934, 0.25, 0.1034]], "relaxed_in": "r²SCAN+U (U = 1.7 eV on Mn)", "starting_structure": "a measured one from the Crystallography Open Database"}, "values": {"is_altermagnet": false, "largest_spin_moment_within_a_sphere_μB": 3.31, "best_other_order_less_best_altermagnet_meV_per_magnetic_atom": -17}, "ground_state": {"method": "r²SCAN+U", "program": "dft", "energy_above_hull_meV_per_atom": 0, "magnetic_order": "antiferromagnetic"}, "notes_on_the_results": {"notes": ["In the calculated order, spins are opposed in all of the Mn–Mn pairs at 2.88 Å and in half at 3.39 Å. The real crystal's pattern can be another.", "It isn't an altermagnet, since a translation takes one spin's atoms to the other's, which makes the two spins' bands the same at every k-point. Of the orders that were searched, the best altermagnet lies 17 meV per Mn higher. That compares the best order of each sort on the structure and k-points of the search's rougher runs, and so leaves out what each gains by relaxing.", "The remaining notes are on the crystal's structure and ground state.", "In its magnetic order, a distortion strains the crystal by up to 0.4%, which is averaged out in the structure that is given."]}}